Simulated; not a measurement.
{"formula": "Eu(SH)Br", "space_group": "P6_3mc", "property": "relaxed structure and formation energy", "method": {"name": "r²SCAN+rVV10", "program": "dft", "known_error": "On layered crystals in our tests, it missed measured formation enthalpies by 0.08 eV per atom and volumes by 1.9% on average. Its competing phases and elements may have used any of our builds. Put on one zero, their energies agreed within 0.13 meV per atom in nine of ten, but about one magnetic run in fifty ended in another state."}, "notes": ["A learned potential took the relaxation's first steps, and DFT finished it. No distortion of lower symmetry was looked for, except any that an order of spins or orbitals brings, so the crystal may be unstable against one.", "The hull is built from a list of measured and predicted phases of these elements, in the same method. Most of those were relaxed by a learned potential and then loosely by DFT, which in a few left the potential's cell as it was.", "The formation energy leaves out zero-point energy, which matters with so much hydrogen.", "Our list of phases has no other structure of this formula, so none was compared.", "r²SCAN can make the volume of a compound of divalent Eu 5% too small.", "r²SCAN+rVV10 can choose the wrong magnetic order, or give one to a crystal that really has none."], "caution": "Some of these results are doubtful; see the notes after them.", "structure": {"cell": {"a": 4.569, "c": 11.417}, "sites": [["Eu", "2b", "1/3", "2/3", 0], ["H", "2a", 0, 0, 0.2201], ["S", "2a", 0, 0, 0.1025], ["Br", "2b", "1/3", "2/3", 0.3534]], "relaxed_in": "r²SCAN+rVV10", "before_relaxation": {"source": "a calculated one, made by putting other elements into a structure from the Materials Project or the Crystallography Open Database and relaxing it with the learned potential PET-OMat", "space_group": "P6_3mc", "cell": {"a": 4.558, "c": 12.838}, "sites": [["Eu", "2b", "1/3", "2/3", 0], ["H", "2a", 0, 0, 0.2042], ["S", "2a", 0, 0, 0.0991], ["Br", "2b", "1/3", "2/3", 0.3694]]}}, "values": {"formation_energy_eV_per_atom": -1.497, "energy_above_hull_meV_per_atom": 76, "cohesive_energy_eV_per_atom": 3.82, "band_gap_eV": 0.79, "gap_is_direct": false, "least_direct_gap_eV": 0.83, "density_g_per_cm3": 4.26, "volume_Å3_per_atom": 25.8, "magnetic_order": "ferromagnetic", "kind_of_order_is_decided_in_this_method": false, "net_moment_μB_per_formula_unit": 7.0, "dimensions_of_bonding": 2, "is_polar": true, "nearest_neighbours_Å": {"H–S": 1.34, "Eu–S": 2.89, "H–Br": 3.05}, "neighbours": {"Eu": "3 S at 2.89 Å and 3 Br at 3.12 Å [EuS₃Br₃ octahedron, angles 80 to 105°; 1 more Br at 4.03 Å]", "H": "1 S at 1.34 Å, facing 3 Br at 3.05 Å (S–H···Br 120°)", "S": "1 H at 1.34 Å and 3 Eu at 2.89 Å", "Br": "3 H at 3.05 Å (bonded to other atoms) and 3 Eu at 3.12 Å"}, "lowest_mixture_of_other_formulas": [{"formula": "EuBr2", "space_group": "P4/n", "share_of_atoms": 0.375, "formation_energy_eV_per_atom": -2.329, "structure_is_from": "the Materials Project"}, {"formula": "Eu3S4", "space_group": "I-43d", "share_of_atoms": 0.292, "formation_energy_eV_per_atom": -2.247, "structure_is_from": "the Materials Project"}, {"formula": "H2S", "space_group": "Pbcm", "share_of_atoms": 0.25, "formation_energy_eV_per_atom": -0.175, "structure_is_from": "the Materials Project"}, {"formula": "H2", "space_group": "I4/mmm", "share_of_atoms": 0.083, "formation_energy_eV_per_atom": -0.004, "structure_is_from": "the Materials Project"}], "energy_above_that_mixture_meV_per_atom": 76}, "notes_on_the_results": {"notes": ["Through its 3 S and 3 Br, Eu shares edges with 6 Eu.", "The strongest bonds, judged by their lengths, form layers, and the shortest contact between those is H–Br at 3.05 Å. Between atoms other than H it is S–Br at 3.89 Å.", "The formation energy is relative to distorted bcc Eu (antiferromagnetic in r²SCAN+rVV10), H₂ molecules, orthorhombic S₈ and solid Br₂.", "The magnetic order is undecided, since the lowest states are too close to rank with confidence.", "The gap depends on the order: in r²SCAN+rVV10 and on the same k-points, another state, with opposed spins and no net moment, has a gap that is 0.10 eV wider.", "The band gap is indirect, from Γ to M. Both edges of the gap belong to the majority spin. The least direct gap within one spin lies at M. r²SCAN puts europium's filled 4f states too high, so the real gap may be much wider than r²SCAN's."]}, "run_times": {"relaxation_and_ground_state": ["r²SCAN+rVV10 single point, 2 runs (8 atoms, spin-polarised): 10 s (50 k-points) and 20 s (256 k-points) on 4 vCPUs (Intel Xeon).", "r²SCAN+rVV10 relaxation, 4 runs (spin-polarised): from 37 s (16 atoms, 128 k-points, 2 steps) to 64 s (16 atoms, 98 k-points, 6 steps) on 4 vCPUs (Intel Xeon 6975P-C), summing to 3.1 min.", "r²SCAN+rVV10 relaxation (8 atoms, 147 k-points, spin-polarised, 2 steps): 10 s on 16 vCPUs (AMD EPYC).", "r²SCAN+rVV10 relaxation (8 atoms, 256 k-points, spin-polarised, 2 steps): 4 s on one H100 GPU.", "r²SCAN+rVV10 single point, 8 runs (8 atoms, spin-polarised, light settings): from 12 s (147 k-points) to 20 s (192 k-points) on 4 vCPUs (Intel Xeon), summing to 2.0 min.", "r²SCAN+rVV10 single point, 8 runs (spin-polarised, light settings): from 7 s (8 atoms, 243 k-points) to 15 s (16 atoms, 96 k-points) on 16 vCPUs (Intel Xeon), summing to 84 s.", "r²SCAN+rVV10 single point with band energies, 2 runs (8 atoms, 256 k-points, spin-polarised): 14 s (bands at 8 k-points) and 31 s (bands at 72 k-points) on 4 vCPUs (AMD EPYC).", "Together these used 50 vCPU-minutes and 4 s of an H100."]}}